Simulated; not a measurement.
{"formula": "LaYBiO2", "space_group": "I4mm", "property": "orbital make-up of the electronic states", "method": {"name": "r²SCAN, with Löwdin's projections of the states", "program": "our DFT code", "known_error": "In our tests on 61 crystals, our DFT code and VASP agreed within 0.05 eV on a centre and 1 point on a share nine times in ten, but another choice of orbitals often changes a share by 10 to 60% of itself, and typically moves a centre by 0.1 eV, or by 0.3 for an early metal's d and 0.7 for a metal's p."}, "notes": ["Our DFT code projects the states on free atoms' orbitals, made orthogonal by Löwdin's method, and our own script averages over energy, so counts and shares are approximate.", "A shell's centre is the mean energy of the middle 80% of its filled states, over all its element's atoms, and its marks are the means around their 10% and 90% points. Its count includes its share of the bonds, so a formally empty shell has one too.", "What a shell has below the lowest energy that is counted, as in the 2s bands of N, O and F, is left out, so its count can be short.", "Energies are from the Fermi level, and states are counted down to −12 eV, or −17 for Bi 6s. A shell may have gaps between its marks, so its centre is a mean and needn't be a level. Weight in a distant band can pull a mark far out, and the centre too.", "Densities of states are of both spins, and are converged to about 5%, except beside narrow peaks and in dips. Those at the Fermi level are averaged over about 0.1 eV, so beside a steep edge they take in its tail.", "The rest of the states lies in shells that aren't named, such as most elements' outer s, or in no orbital, as between the atoms. Most metals' empty p shells aren't projected on, so their neighbours' counts and shares take in part of that weight.", "The d shells of La and Y are wide enough to take in part of the neighbours' states, so their weight in the filled states and at the Fermi level can be too high.", "The f shell of La is empty in the free atom, so its count is mixed in from other states, and its weight in the filled states and at the Fermi level depends much on the projection.", "These states are calculated without spin–orbit coupling, which would split Bi 6p."], "structure": {"cell": {"a": 3.968, "c": 13.899}, "sites": [["La", "2a", 0, 0, 0], ["Y", "2a", 0, 0, 0.333], ["Bi", "2a", 0, 0, 0.671], ["O", "4b", 0, 0.5, 0.4087]], "relaxed_in": "r²SCAN", "starting_structure": "a calculated one from the Open Quantum Materials Database"}, "values": {"filled_shells": {"La 5d": {"electrons_per_atom": 1.4, "centre_eV": -4.2, "lower_mark_eV": -6.6, "upper_mark_eV": -1.3}, "La 4f": {"electrons_per_atom": 0.2, "centre_eV": -3.59, "lower_mark_eV": -5.3, "upper_mark_eV": -1.1}, "Y 4d": {"electrons_per_atom": 1.3, "centre_eV": -4.21, "lower_mark_eV": -6.4, "upper_mark_eV": -1.3}, "Bi 6s": {"electrons_per_atom": 1.8, "centre_eV": -10.46, "lower_mark_eV": -10.9, "upper_mark_eV": -9.1}, "Bi 6p": {"electrons_per_atom": 3.7, "centre_eV": -1.78, "lower_mark_eV": -3.2, "upper_mark_eV": -0.7}, "O 2p": {"electrons_per_atom": 4.8, "centre_eV": -4.53, "lower_mark_eV": -5.4, "upper_mark_eV": -3.4}}, "states_at_the_fermi_level_per_eV_per_atom": 0.14, "mean_states_per_eV_per_atom_in_ranges_from_the_fermi_level": {"−1.5 to 0 eV": 0.31, "−0.3 to 0 eV": 0.14, "0 to 0.3 eV": 0.14, "0 to 1.5 eV": 0.13}, "shares_at_the_fermi_level_percent": {"Bi 6p": 70, "La 5d": 9, "Y 4d": 8, "O 2p": 3, "La 4f": 3, "Bi 6s": 2, "the rest": 5}, "states_at_the_fermi_level_per_eV_per_atom_of_its_element": {"La 5d": 0.062, "La 4f": 0.02, "Y 4d": 0.058, "Bi 6s": 0.013, "Bi 6p": 0.49, "O 2p": 0.011}}, "ground_state": {"method": "r²SCAN", "program": "our DFT code", "energy_above_hull_meV_per_atom": 20, "magnetic_order": "none"}, "notes_on_the_results": {"notes": ["Within 1.5 eV of the Fermi level the density of states, per eV and atom and averaged over about 0.1 eV, is highest (1.09) at −1.45 eV. It stays above half of that from −1.63 to −1.32 eV, which reaches beyond those 1.5 eV. Unaveraged, it is under 0.002, as in a gap or a very light band, from about +1.26 to +1.61 eV."]}, "run_times": {"this_property": ["Our DFT code, r²SCAN single point with density of states (5 atoms, 9×9×9 k-mesh, 17×17×17 k-mesh for the density of states): 20 s on 16 vCPUs (AMD EPYC)."]}}